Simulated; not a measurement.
{"formula": "TiPtAl", "space_group": "P6_3/mmc", "property": "orbital make-up of the electronic states", "method": {"name": "r²SCAN, with Löwdin's projections of the states", "program": "our DFT code", "known_error": "In our tests on 61 crystals, our DFT code and VASP agreed within 0.05 eV on a centre and 1 point on a share nine times in ten, but another choice of orbitals often changes a share by 10 to 60% of itself, and typically moves a centre by 0.1 eV, or by 0.3 for an early metal's d and 0.7 for a metal's p."}, "notes": ["Our DFT code projects the states on free atoms' orbitals, made orthogonal by Löwdin's method, and our own script averages over energy, so counts and shares are approximate.", "A shell's centre is the mean energy of the middle 80% of its filled states, over all its element's atoms, and its marks are the means around their 10% and 90% points. Its count includes its share of the bonds, so a formally empty shell has one too.", "Energies are from the Fermi level, and states are counted down to −12 eV, or −17 for Ti 3d and Al 3p. A shell may have gaps between its marks, so its centre is a mean and needn't be a level. Weight in a distant band can pull a mark far out, and the centre too.", "Densities of states are of both spins, and are converged to about 5%, except beside narrow peaks and in dips. Those at the Fermi level are averaged over about 0.1 eV, so beside a steep edge they take in its tail.", "The rest of the states lies in shells that aren't named, such as most elements' outer s, or in no orbital, as between the atoms. Most metals' empty p shells aren't projected on, so their neighbours' counts and shares take in part of that weight.", "These states are calculated without spin–orbit coupling, which would split Pt 5d.", "The remaining notes are on the crystal's structure and ground state.", "A crystal with this formula and space group has been made, but this one began from another, predicted structure, and needn't have the same arrangement of atoms.", "r²SCAN can give a metal moments that are too large, or that the real one lacks, and can choose the wrong order."], "caution": "The crystal's structure or ground state is in some doubt; see the notes after the results.", "values": {"filled_shells": {"Ti 3d": {"electrons_per_atom": 2.8, "centre_eV": -1.91, "lower_mark_eV": -5.4, "upper_mark_eV": -0.3}, "Pt 5d": {"electrons_per_atom": 8.9, "centre_eV": -4.17, "lower_mark_eV": -5.6, "upper_mark_eV": -2.3}, "Al 3p": {"electrons_per_atom": 2.4, "centre_eV": -3.37, "lower_mark_eV": -6.9, "upper_mark_eV": -0.6}}, "states_at_the_fermi_level_per_eV_per_atom": 0.36, "mean_states_per_eV_per_atom_in_ranges_from_the_fermi_level": {"−1.5 to 0 eV": 0.7, "−0.3 to 0 eV": 0.53, "0 to 0.3 eV": 0.35, "0 to 1.5 eV": 0.85}, "shares_at_the_fermi_level_percent": {"Ti 3d": 62, "Pt 5d": 15, "Al 3p": 13, "the rest": 10}, "states_at_the_fermi_level_per_eV_per_atom_of_its_element": {"Ti 3d": 0.66, "Pt 5d": 0.16, "Al 3p": 0.14}}, "structure": {"cell": {"a": 4.321, "c": 11.571}, "sites": [["Ti", "2a", 0, 0, 0], ["Ti", "2b", 0, 0, 0.25], ["Pt", "4f", "1/3", "2/3", 0.1283], ["Al", "4f", "1/3", "2/3", 0.6032]], "relaxed_in": "r²SCAN", "starting_structure": "a calculated one from the Alexandria database"}, "ground_state": {"method": "r²SCAN", "program": "our DFT code", "energy_above_hull_meV_per_atom": 29, "magnetic_order": "antiferromagnetic"}, "notes_on_the_results": {"notes": ["Within 1.5 eV of the Fermi level the density of states, per eV and atom and averaged over about 0.1 eV, is highest (1.29) at +1.30 eV. Within 1.5 eV of the Fermi level it is lowest (0.32) at +0.10 eV.", "The remaining notes are on the crystal's structure and ground state.", "The crystal lies 29 meV per atom above another structure of this formula, one built by analogy with a form of HfPtAl, in space group P-62c."]}, "run_times": {"this_property": ["Our DFT code, r²SCAN single point with density of states (24 atoms, 120 k-points, 810-point k-mesh for the density of states, spin-polarised): 2.9 min on 16 vCPUs (Intel Xeon)."]}}